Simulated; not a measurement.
{"formula": "NaPuMo2O8", "space_group": "I-4", "property": "relaxed structure and formation energy", "method": {"name": "r²SCAN", "program": "dft", "known_error": "On compounds of Pa to Cm in our tests, with or without rVV10, it missed over 50 measured formation enthalpies by 0.07 to 0.08 eV per atom and 147 volumes by 2.2% on average."}, "notes": ["A learned potential took the relaxation's first steps, and DFT finished it. No distortion of lower symmetry was looked for, except any that an order of spins or orbitals brings, so the crystal may be unstable against one.", "The values with spin–orbit coupling rest on a further run, with no atom moved and the spins started along c. All the others leave it out. With Pa to Cm we haven't tested the coupling's effect on the formation energy against measurement, and it can differ much between functionals and between programs.", "The hull is built from a list of measured and predicted phases of these elements, in the same method. Most of those were relaxed by a learned potential and then loosely by DFT, which in a few left the potential's cell as it was.", "In our tests the cohesive energies of 22 transition metals missed by 0.4 eV per atom on average, and a compound carries its elements' errors in proportion.", "In our tests the cohesive energies of Th to Cm missed by up to 1 eV per atom.", "The density takes Pu's mass number as 244.", "A label such as Mo1 counts that element's sites, in the structure's order.", "The formation energy is relative to bcc Na, distorted δ-Pu (not its usual form, antiferromagnetic in r²SCAN, unlike the real metal), bcc Mo and O₂ molecules.", "Our list of phases has no other structure of this formula, so none was compared.", "A partly filled 5f shell has several states in r²SCAN, and a calculation can end in one that is up to 0.1 eV per atom above the lowest, with another gap and another ranking of the magnetic orders.", "The moments on plutonium are the spins alone, without the orbital moment, which opposes the spin and is usually as large or larger. The real moments on plutonium, and their order, may be quite different, or they may vanish. With five 5f electrons plutonium's real moment is about 1 μB at most, and with six it is zero, so a larger spin here doesn't mean a larger real moment.", "Plutonium has no stable isotope, so this crystal is radioactive.", "With spin–orbit coupling a gap in r²SCAN is usually too narrow, so it needn't be nearer the real one than the gap without.", "r²SCAN can choose the wrong magnetic order, or give one to a crystal that really has none."], "caution": "Some of these results are doubtful; see the notes after them.", "structure": {"cell": {"a": 5.273, "c": 11.401}, "sites": [["Na", "2a", 0, 0, 0], ["Pu", "2c", 0, 0.5, 0.25], ["Mo", "2b", 0, 0, 0.5], ["Mo", "2d", 0, 0.5, 0.75], ["O", "8g", 0.1453, 0.238, 0.4122], ["O", "8g", 0.155, 0.7405, 0.8328]], "relaxed_in": "r²SCAN", "before_relaxation": {"source": "a calculated one from the Open Quantum Materials Database", "space_group": "I-4", "cell": {"a": 5.257, "c": 11.383}, "sites": [["Na", "2a", 0, 0, 0], ["Pu", "2c", 0, 0.5, 0.25], ["Mo", "2b", 0, 0, 0.5], ["Mo", "2d", 0, 0.5, 0.75], ["O", "8g", 0.1501, 0.2408, 0.412], ["O", "8g", 0.1556, 0.7436, 0.8344]]}}, "values": {"formation_energy_eV_per_atom": -2.543, "energy_above_hull_meV_per_atom": 0, "cohesive_energy_eV_per_atom": 5.73, "band_gap_eV": 0.74, "gap_is_direct": false, "least_direct_gap_eV": 0.76, "density_g_per_cm3": 6.15, "volume_Å3_per_atom": 13.21, "magnetic_order": "ferromagnetic", "kind_of_order_is_decided_in_this_method": false, "net_moment_μB_per_formula_unit": 5.0, "formation_energy_with_spin_orbit_eV_per_atom": -2.536, "band_gap_with_spin_orbit_eV": 0.51, "dimensions_of_bonding": 3, "is_polar": false, "nearest_neighbours_Å": {"Mo–O": 1.78, "Pu–O": 2.43, "Na–O": 2.49}, "neighbours": {"Na": "8 O (4 at 2.49 and 4 at 2.53 Å) [NaO₈ triangular dodecahedron]", "Pu": "8 O (4 at 2.43 and 4 at 2.46 Å) [PuO₈ triangular dodecahedron]", "Mo1": "4 O at 1.78 Å [MoO₄ tetrahedron]", "Mo2": "4 O at 1.78 Å [MoO₄ tetrahedron, angles 106 to 116°]", "O1": "1 Mo at 1.78 Å, 1 Pu at 2.43 Å and 1 Na at 2.53 Å", "O2": "1 Mo at 1.78 Å, 1 Pu at 2.46 Å and 1 Na at 2.49 Å"}, "shortest_distances_of_other_pairs_Å": {"Na–Mo": 3.73, "Pu–Mo": 3.73, "Na–Pu": 3.88, "Mo–Mo": 3.88}, "lowest_mixture_of_other_formulas": [{"formula": "Na4PuMo4O16", "space_group": "I4_1/a", "share_of_atoms": 0.446, "formation_energy_eV_per_atom": -2.377, "structure_is_from": "the Materials Project"}, {"formula": "NaMo6O17", "space_group": "P2_1/m", "share_of_atoms": 0.286, "formation_energy_eV_per_atom": -2.142, "structure_is_from": "the Materials Project"}, {"formula": "PuO2", "space_group": "Fm-3m", "share_of_atoms": 0.196, "formation_energy_eV_per_atom": -3.581, "structure_is_from": "the Materials Project"}, {"formula": "MoO2", "space_group": "P2_1/c", "share_of_atoms": 0.071, "formation_energy_eV_per_atom": -2.11, "structure_is_from": "the Materials Project"}], "energy_above_that_mixture_meV_per_atom": -16}, "notes_on_the_results": {"notes": ["Through its 8 O, Na shares edges with 4 Pu, and corners with 8 Mo. Through its 8 O, Pu shares edges with 4 Na, and corners with 8 Mo. Through its 4 O, each Mo shares corners with 4 Na and 4 Pu.", "The magnetic order is undecided, since the lowest states are too close to rank with confidence.", "A distortion to a lower symmetry strains the crystal by up to 0.3% and shifts atoms by up to 0.03 Å, which is averaged out in the structure that is given. Before that averaging, Pu has 8 O (2 at 2.41, 4 at 2.46 and 2 at 2.47 Å).", "The band gap is indirect, from a point near k = (0.15, 0.39, 0) to a point near k = (0.32, 0.04, 0). At their nearest, the two edges' k-points lie 0.23 Å⁻¹ apart. Both edges of the gap belong to the majority spin. The least direct gap within one spin lies at a point near k = (0.02, 0.36, 0). r²SCAN puts the filled 5f levels of plutonium too high and the empty ones too low, so the real gap may be much wider than r²SCAN's, as it was by 1.5 to 2 eV in our tests of three dioxides. Here k is in the reciprocal axes of the conventional cell.", "Spin–orbit coupling changes the gap by at most a third, and on average narrows the direct gaps by under a third of the least one, so the bands are taken not to be inverted by it.", "A run with spin–orbit coupling can settle in several states, so it was started both afresh and from the saved density of a run without the coupling. The start from the density gives the values with the coupling, since it ended 138 meV per Pu atom below the fresh start, which had no gap, or one under 0.05 eV. These starts can't rule out a still lower state. Each run that read the density was on the DFT code, and its time includes a repeat of the run that saved it."]}, "run_times": {"relaxation_and_ground_state": ["The learned potential PET-OMat, first guess at the structure, which DFT may not use (12 atoms): 8 s on 4 vCPUs (AMD EPYC).", "r²SCAN single point, 15 runs (12 atoms, spin-polarised): from 19 s (75 k-points) to 2.5 min (128 k-points, light settings) on 4 vCPUs, summing to 15 min.", "r²SCAN single point, 15 runs (spin-polarised): from 31 s (24 atoms, 64 k-points, light settings) to 4.8 min (24 atoms, 140 k-points) on 16 vCPUs, summing to 19 min.", "r²SCAN relaxation, 5 runs (spin-polarised): from 39 s (12 atoms, 245 k-points, 2 steps) to 8.4 min (24 atoms, 80 k-points, 6 steps) on 16 vCPUs (AMD EPYC), summing to 14 min.", "r²SCAN single point with band energies, 2 runs (12 atoms, 245 k-points, spin-polarised): 55 s (bands at 26 k-points) and 84 s (bands at 236 k-points) on 16 vCPUs.", "r²SCAN single point with band energies (12 atoms, 75 k-points, bands at 18 k-points, spin-polarised): 1.7 min on 4 vCPUs (Intel Xeon).", "r²SCAN+SOC single point with band energies (12 atoms, 75 k-points, bands at 18 k-points): 68 s on 16 vCPUs (AMD EPYC).", "r²SCAN+SOC single point with band energies, 2 runs (12 atoms, 75 k-points): 4.3 min (bands at 18 k-points) and 24 min (with a search for the band edges over many further k-points) on 4 vCPUs (Intel Xeon).", "Together these used 13 vCPU-hours."]}}